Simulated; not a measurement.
{"formula": "Mo3SeCl7", "space_group": "Cm", "property": "electric field gradients and quadrupole couplings", "method": {"name": "r²SCAN+U+rVV10 (U = 2.7 eV on Mo)", "program": "dft", "known_error": "In our tests on 74 crystals, none a known magnet or with a U, 83 quadrupole couplings lay typically 10% from the measured ones, but small ones can be far off, and in four salts with nearly degenerate d orbitals Fe's Mössbauer splittings were mostly 1.6 to 3 times too large."}, "notes": ["The gradients are for atoms at rest. Vzz is the tensor's principal value of largest size. A coupling is the size of eQVzz/h, for the isotope's tabulated quadrupole moment Q (Stone, IAEA, INDC(NDS)-0833, 2021). A site's number counts its element's sites in the structure's order.", "The gradients are those of the magnetic state, whose order, uneven filling of the orbitals or slight distortion can give a site a gradient or an asymmetry that the structure's symmetry forbids. Where it makes a site's atoms differ, the largest is given. An NQR line leaves out the hyperfine field of that order, which would split it.", "The remaining notes are on the crystal's structure and ground state.", "r²SCAN+U+rVV10 can choose the wrong magnetic order, or give one to a crystal that really has none."], "caution": "Some of these results are doubtful; see the notes after them.", "values": {"sites": {"Mo1": {"Vzz_1e21_V_per_m2": 3.04, "asymmetry": 0.52, "isotope": "95Mo", "quadrupole_coupling_size_MHz": 1.62, "highest_NQR_line_MHz": 0.463}, "Mo2": {"Vzz_1e21_V_per_m2": -3.17, "asymmetry": 0.36, "isotope": "95Mo", "quadrupole_coupling_size_MHz": 1.69, "highest_NQR_line_MHz": 0.493}, "Se": {"Vzz_1e21_V_per_m2": 8.19, "asymmetry": 0.83}, "Cl1": {"Vzz_1e21_V_per_m2": -13.7, "asymmetry": 0.08, "Vzz_axis": "at 90° to its shortest bond (to Mo)", "isotope": "35Cl", "quadrupole_coupling_size_MHz": 27.2, "highest_NQR_line_MHz": 13.6}, "Cl2": {"Vzz_1e21_V_per_m2": -12.9, "asymmetry": 0.8, "Vzz_axis": "at 90° to its shortest bond (to Mo)", "isotope": "35Cl", "quadrupole_coupling_size_MHz": 25.5, "highest_NQR_line_MHz": 14.0}, "Cl3": {"Vzz_1e21_V_per_m2": -3.61, "asymmetry": 0.1, "Vzz_axis": "at 69° to its shortest bond (to Mo)", "isotope": "35Cl", "quadrupole_coupling_size_MHz": 7.14, "highest_NQR_line_MHz": 3.57}, "Cl4": {"Vzz_1e21_V_per_m2": -13.7, "asymmetry": 0.04, "Vzz_axis": "at 88° to its shortest bond (to Mo)", "isotope": "35Cl", "quadrupole_coupling_size_MHz": 27.1, "highest_NQR_line_MHz": 13.5}, "Cl5": {"Vzz_1e21_V_per_m2": -12.9, "asymmetry": 0.58, "Vzz_axis": "at 89° to its shortest bond (to Mo)", "isotope": "35Cl", "quadrupole_coupling_size_MHz": 25.5, "highest_NQR_line_MHz": 13.4}}}, "structure": {"cell": {"a": 12.433, "b": 6.778, "c": 8.576, "beta": 135.34}, "sites": [["Mo", "2a", 0, 0, 0], ["Mo", "4b", 0.2442, 0.2096, 0.0066], ["Se", "2a", 0.0166, 0, 0.717], ["Cl", "2a", 0.4607, 0, 0.272], ["Cl", "2a", 0.5686, 0, 0.794], ["Cl", "2a", 0.9403, 0, 0.2313], ["Cl", "4b", 0.203, 0.2445, 0.2473], ["Cl", "4b", 0.3001, 0.2425, 0.7821]], "relaxed_in": "r²SCAN+U+rVV10 (U = 2.7 eV on Mo)", "starting_structure": "a calculated one from the Alexandria database"}, "ground_state": {"method": "r²SCAN+U+rVV10", "program": "dft", "energy_above_hull_meV_per_atom": 165, "magnetic_order": "antiferromagnetic"}, "notes_on_the_results": {"notes": ["By Löwdin's projections, Cl1's p orbital along the axis of Vzz holds 1.90 electrons, and the two across it 1.69 each on average; Cl4's p orbital along the axis of Vzz holds 1.93 electrons, and the two across it 1.72 each on average; Cl5's p orbital along the axis of Vzz holds 1.93 electrons, and the two across it 1.73 each on average. These counts move charge from anions to cations, so they compare only between sites with like neighbours, and to about 0.03 electron. In our tests such counts followed large changes of a gradient, but not always those of about 10%.", "Where the asymmetry is near 1, Vzz's sign and axis say little.", "The remaining notes are on the crystal's structure and ground state.", "The crystal's relaxation moved far from the starting structure.", "Started from a learned potential's guess instead, DFT relaxes the crystal into another form, with space group Cm and 24.34 Å³ per atom, which is 151 meV per atom lower.", "Another structure of this formula, one from Alexandria in space group Cm too but with its atoms arranged differently, lies 151 meV per atom below the crystal.", "The electrons with a U may settle in several states, and this is the lowest that a search found in this cell.", "The gap in r²SCAN+U+rVV10 may be too narrow, but a U on Mo or W can also open a gap in a crystal that is really a metal."]}, "run_times": {"this_property": ["r²SCAN+U+rVV10 single point with electric field gradients (22 atoms, 80 k-points, spin-polarised): 2.4 min on 16 vCPUs (Intel Xeon).", "r²SCAN+U+rVV10 single point (22 atoms, 80 k-points, spin-polarised): 2.2 min on 16 vCPUs (Intel Xeon).", "Together these used 73 vCPU-minutes."]}}